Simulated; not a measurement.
{"formula": "ZrRu", "space_group": "Pm-3m", "property": "an error bar on a formation energy", "method": {"name": "BEEF-vdW's ensemble, starting from the crystal as relaxed in r²SCAN", "program": "VASP 6.6.1", "settings": {"compare": "elements"}, "run_in": "BEEF-vdW", "as_run": ["Energies in BEEF-vdW, by VASP. Each spread is one standard deviation over its ensemble of functionals, with the structures and densities held.", "The crystal was relaxed again in BEEF-vdW, without spin, as its ground state had no moments, and its volume grew by 1.8%."], "by_quantity": ["formation energy: BEEF-vdW, with its ensemble's spread"], "in_general": "The crystal, its elements and competing phases are relaxed in BEEF-vdW, a trained functional with an ensemble of variants (Wellendorff et al., 2012). Of our 124 nonmagnetic compounds, 65% had a measured enthalpy within one spread. BEEF-vdW's formation enthalpies were 0.18 eV per atom too shallow for insulators, 0.12 for carbides, nitrides and borides, and about right for intermetallics. The spread misses errors that all variants share, as in NiO. VASP gives the energies, their parts, forces and stresses, and ASE makes the ensemble's members from the parts. Our own scripts step the structures to their minima, take differences between phases, and work out the members' spread and shares."}, "notes": ["Energies in BEEF-vdW, by VASP. Each spread is one standard deviation over its ensemble of functionals, with the structures and densities held.", "It wasn't set against any competing phase."], "values": {"formation_energy_in_BEEF-vdW_in_eV_per_atom": -0.679, "spread_of_the_formation_energy_over_BEEF-vdW's_ensemble_in_eV_per_atom": 0.069}, "structure": {"cell": {"a": 3.259}, "sites": [["Zr", "1a", 0, 0, 0], ["Ru", "1b", 0.5, 0.5, 0.5]], "relaxed_in": "r²SCAN", "starting_structure": "a measured one from the Crystallography Open Database"}, "notes_on_the_results": {"notes": ["The crystal was relaxed again in BEEF-vdW, without spin, as its ground state had no moments, and its volume grew by 1.8%.", "Formation energy: −0.679 eV per atom, with a spread of 0.069, from hcp Zr (space group P6_3/mmc) and hcp Ru (space group P6_3/mmc)."], "on_the_method": {"uncertainty_of_the_calculation": {"formation energy": "0.07 eV per atom"}}}, "run_times": {"this_calculation": ["VASP, BEEF-vdW single point (2 atoms, 128 k-points, light settings): 8 s on 16 vCPUs (Intel Xeon).", "The learned potential PET-OMat, finite-difference Hessian to precondition DFT's relaxation, 2 runs (2 atoms): 8 s each on 4 vCPUs (AMD EPYC).", "VASP, BEEF-vdW relaxation, 2 runs (2 atoms, 3 steps): 46 s (1,372 k-points) and 68 s (3,456 k-points) on 16 vCPUs.", "VASP, BEEF-vdW single point with its error ensemble, 3 runs (2 atoms): from 26 s (4,719 k-points) to 29 s (3,456 k-points) on 16 vCPUs, summing to 82 s.", "Together these used 55 vCPU-minutes."]}}